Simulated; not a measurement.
{"formula": "Pd5InSn", "space_group": "P4/mmm", "property": "orbital make-up of the electronic states", "method": {"name": "r²SCAN, with Löwdin's projections of the states", "program": "our DFT code", "known_error": "In our tests on 61 crystals, our DFT code and VASP agreed within 0.05 eV on a centre and 1 point on a share nine times in ten, but another choice of orbitals often changes a share by 10 to 60% of itself, and typically moves a centre by 0.1 eV, or by 0.3 for an early metal's d and 0.7 for a metal's p."}, "notes": ["Our DFT code projects the states on free atoms' orbitals, made orthogonal by Löwdin's method, and our own script averages over energy, so counts and shares are approximate.", "A shell's centre is the mean energy of the middle 80% of its filled states, over all its element's atoms, and its marks are the means around their 10% and 90% points. Its count includes its share of the bonds, so a formally empty shell has one too.", "Energies are from the Fermi level, and states are counted down to −12 eV, or −17 for In 5s, In 5p, Sn 5s and Sn 5p. A shell may have gaps between its marks, so its centre is a mean and needn't be a level. Weight in a distant band can pull a mark far out, and the centre too.", "Densities of states are of both spins, and are converged to about 5%, except beside narrow peaks and in dips. Those at the Fermi level are averaged over about 0.1 eV, so beside a steep edge they take in its tail.", "The rest of the states lies in shells that aren't named, such as most elements' outer s, or in no orbital, as between the atoms. Most metals' empty p shells aren't projected on, so their neighbours' counts and shares take in part of that weight.", "These states are calculated without spin–orbit coupling, which would split In 5p and Sn 5p."], "values": {"filled_shells": {"Pd 4d": {"electrons_per_atom": 9.4, "centre_eV": -2.55, "lower_mark_eV": -4.3, "upper_mark_eV": -1.0}, "In 5s": {"electrons_per_atom": 1.1, "centre_eV": -5.88, "lower_mark_eV": -7.4, "upper_mark_eV": -0.6}, "In 5p": {"electrons_per_atom": 1.9, "centre_eV": -3.52, "lower_mark_eV": -5.4, "upper_mark_eV": -0.9}, "Sn 5s": {"electrons_per_atom": 1.4, "centre_eV": -7.79, "lower_mark_eV": -9.0, "upper_mark_eV": -2.3}, "Sn 5p": {"electrons_per_atom": 2.5, "centre_eV": -3.22, "lower_mark_eV": -5.1, "upper_mark_eV": -0.5}}, "states_at_the_fermi_level_per_eV_per_atom": 0.26, "mean_states_per_eV_per_atom_in_ranges_from_the_fermi_level": {"−1.5 to 0 eV": 1.07, "−0.3 to 0 eV": 0.44, "0 to 0.3 eV": 0.22, "0 to 1.5 eV": 0.26}, "shares_at_the_fermi_level_percent": {"Pd 4d": 43, "Sn 5p": 22, "In 5p": 10, "In 5s": 8, "Sn 5s": 2, "the rest": 15}, "states_at_the_fermi_level_per_eV_per_atom_of_its_element": {"Pd 4d": 0.16, "In 5s": 0.14, "In 5p": 0.18, "Sn 5s": 0.044, "Sn 5p": 0.4}}, "structure": {"cell": {"a": 4.065, "c": 7.327}, "sites": [["Pd", "1a", 0, 0, 0], ["Pd", "4i", 0, 0.5, 0.2664], ["In", "1c", 0.5, 0.5, 0], ["Sn", "1b", 0, 0, 0.5]], "relaxed_in": "r²SCAN", "starting_structure": "a calculated one from the Alexandria database"}, "ground_state": {"method": "r²SCAN", "program": "our DFT code", "energy_above_hull_meV_per_atom": 43, "magnetic_order": "none"}, "notes_on_the_results": {"notes": ["Within 1.5 eV of the Fermi level the density of states, per eV and atom and averaged over about 0.1 eV, is highest (2.42) at the lower end of that range. Within 1.5 eV of the Fermi level it is lowest (0.14) at +0.60 eV."]}, "run_times": {"this_property": ["Our DFT code, r²SCAN single point with density of states (7 atoms, 405 k-points, 2,304-point k-mesh for the density of states): 84 s on 4 vCPUs (Intel Xeon)."]}}